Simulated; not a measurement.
{"formula": "ThNi2Sn2", "space_group": "P4/nmm", "property": "electric field gradients and quadrupole couplings", "method": {"name": "r²SCAN", "program": "our DFT code", "known_error": "In our tests on 74 crystals, 83 quadrupole couplings of various elements lay typically 10% from the measured ones, and within 25% four times in five, though small ones can be far off."}, "notes": ["The gradients are for atoms at rest. Vzz is the tensor's principal value of largest size. A coupling is the size of eQVzz/h, for the isotope's tabulated quadrupole moment Q (Stone, IAEA, INDC(NDS)-0833, 2021). A site's number counts its element's sites in the structure's order.", "Spin–orbit coupling is left out, which can move the gradients at and beside Th and Sn. In our tests it moved some heavy elements' by next to nothing, and Bi's in Bi₂Se₃ by over half.", "We haven't compared a gradient at Th with measurement, so the known error doesn't cover it."], "caution": "Some of these results are doubtful; see the notes after them.", "values": {"sites": {"Th": {"Vzz_1e21_V_per_m2": 10.4, "asymmetry": 0.0, "isotope": "229Th", "quadrupole_coupling_size_MHz": 783, "highest_NQR_line_MHz": 235}, "Ni1": {"Vzz_1e21_V_per_m2": -0.77, "asymmetry": 0.0, "Vzz_axis": "along c", "isotope": "61Ni", "quadrupole_coupling_size_MHz": 3.01, "highest_NQR_line_MHz": 1.5}, "Ni2": {"Vzz_1e21_V_per_m2": -1.33, "asymmetry": 0.0, "Vzz_axis": "along c (towards a neighbouring Sn)", "isotope": "61Ni", "quadrupole_coupling_size_MHz": 5.21, "highest_NQR_line_MHz": 2.6}, "Sn1": {"Vzz_1e21_V_per_m2": -13.1, "asymmetry": 0.0}, "Sn2": {"Vzz_1e21_V_per_m2": 1.32, "asymmetry": 0.0}}}, "structure": {"origin_choice": 2, "cell": {"a": 4.424, "c": 10.057}, "sites": [["Th", "2c", 0.25, 0.25, 0.2328], ["Ni", "2a", 0.75, 0.25, 0], ["Ni", "2c", 0.25, 0.25, 0.6271], ["Sn", "2b", 0.75, 0.25, 0.5], ["Sn", "2c", 0.25, 0.25, 0.8748]], "relaxed_in": "r²SCAN", "starting_structure": "a calculated one from the Materials Project"}, "ground_state": {"method": "r²SCAN", "program": "our DFT code", "energy_above_hull_meV_per_atom": 0, "magnetic_order": "none"}, "notes_on_the_results": {"notes": ["At Ni1, a coarser mesh of k-points changes the gradient by 8%.", "By Löwdin's projections, Ni1's d orbitals hold 8.92 electrons, and dxy + dx²−y² − (dxz + dyz)/2 − dz² is +0.06, with z along the axis of Vzz; Ni2's d orbitals hold 8.94 electrons, and dxy + dx²−y² − (dxz + dyz)/2 − dz² is −0.05, with z along the axis of Vzz. These counts move charge from anions to cations, so they compare only between sites with like neighbours, and to about 0.03 electron. A positive imbalance makes Vzz more positive, but uneven p orbitals, which aren't counted, often outweigh it.", "The gradient at Ni1 and Ni2 is less sure than the known error says. In our repeats of gradients over 0.3 × 10²¹ V/m² that passed our other checks, our DFT code's and VASP's sizes differed by over a quarter at 17 of 48 sites of Ni and 12 of 44 of Ir, against 4% of all others.", "At Th, Sn1 and Sn2, a coarser mesh of k-points may change the gradient by up to a quarter, or by 0.04 × 10²¹ V/m² where it is small."]}, "run_times": {"this_property": ["Our DFT code, r²SCAN single point with electric field gradients, 2 runs (10 atoms): 18 s (968 k-points) and 28 s (2,028 k-points) on 16 vCPUs (AMD EPYC).", "Our DFT code, r²SCAN single point (10 atoms, 432 k-points): 33 s on 4 vCPUs (AMD EPYC).", "Together these used 14 vCPU-minutes."]}}